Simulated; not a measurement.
{"formula": "Hf3ZrS8", "space_group": "R-3m", "property": "self-trapping of a carrier as a small polaron", "of": {"carrier": "electron"}, "method": {"name": "r²SCAN+rVV10 supercell at one k-point, searched from several distortions in PBEsol, with the carrier's self-interaction avoided by taking its energy from an orbital of the distorted, neutral cell and its forces from a run with a twentieth of it", "program": "VASP 6.6.1, with our DFT code for the permittivities", "known_error": "In 34 cases in oxides and halides, of which only three were free holes, it agreed with measurement on whether a carrier traps itself."}, "notes": ["A starting distortion around a single atom was calculated for Hf and Zr, and for no other element.", "The values leave out spin–orbit coupling.", "The remaining notes are on the crystal's structure and ground state.", "The gap in r²SCAN+rVV10 is typically 20 to 30% too narrow, by our tests."], "values": {"trapping_energy_eV": 0.0}, "structure": {"cell": {"a": 7.289, "c": 18.011}, "sites": [["Hf", "9d", 0.5, 0, 0.5], ["Zr", "3b", 0, 0, 0.5], ["S", "6c", 0, 0, 0.2463], ["S", "18h", 0.1653, 0.8347, 0.0868]], "relaxed_in": "r²SCAN+rVV10", "starting_structure": "a calculated one from the Alexandria database"}, "ground_state": {"method": "r²SCAN+rVV10", "program": "our DFT code", "energy_above_hull_meV_per_atom": 8, "magnetic_order": "none"}, "notes_on_the_results": {"notes": ["The supercell has 48 atoms, and its images lie 10.3 Å apart. In that cell, at one mean-value k-point, away from Γ, VASP relaxed three starting distortions with PBEsol, in which none bound the electron, and then the likeliest of them with r²SCAN+rVV10. In r²SCAN+rVV10, at that k-point, the undistorted cell's lowest empty orbital is 51% on Hf, 31% on Zr and 18% on S, counting only what lies within spheres about the atoms, which would miss much of it if it is s-like.", "No self-trapped electron was found. From the likeliest starting structure it spread too far to count as localised in both functionals, even when the forces that it exerts on the atoms were artificially increased. So the trapping energy is given as 0. A large polaron, wider than the cell, isn't ruled out."]}, "run_times": {"this_property": ["Our DFT code, r²SCAN single point, 2 runs (12 atoms): 9 s (50 k-points) and 12 s (5×5×5 k-mesh) on 4 vCPUs (AMD EPYC).", "Our DFT code, r²SCAN single point with band energies, 2 runs (12 atoms, 50 k-points): 11 s (bands at 11 k-points) and 16 s (bands at 33 k-points) on 4 vCPUs (AMD EPYC).", "Our DFT code, r²SCAN DFPT Γ-point phonons, permittivity and Born charges with their ground state (12 atoms, 108 k-points, 6×6×6 k-mesh for the density and further k-points of its own for the field's response): 78 s on 16 vCPUs (AMD EPYC)."]}}